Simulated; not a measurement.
{"formula": "CsNaPuF6", "space_group": "P-31c", "property": "magnetic ground state among collinear orders", "method": {"name": "r²SCAN+U (U = 1 eV on Pu)", "program": "dft", "known_error": "Our tests don't give its error for the magnetic order of a compound of Np or Pu, and it can choose the wrong order, or give one to a crystal that really has none."}, "notes": ["The moments are spins alone, and a site's is that within a sphere whose radius is about 0.4 of its atom's shortest bond.", "The values with spin–orbit coupling rest on a further run, with no atom moved and the spins started along c. All the others leave it out. A small change in an actinide's spin doesn't show that the coupling matters little.", "The moments on plutonium are the spins alone, without the orbital moment, which opposes the spin and is usually as large or larger. The real moments on plutonium, and their order, may be quite different, or they may vanish.", "With spin–orbit coupling a gap in r²SCAN+U is usually too narrow, so it needn't be nearer the real one than the gap without."], "caution": "Some of these results are doubtful; see the notes after them.", "structure": {"cell": {"a": 6.068, "c": 12.557}, "sites": [["Cs", "2b", 0, 0, 0], ["Na", "2c", "1/3", "2/3", 0.25], ["Pu", "2d", "2/3", "1/3", 0.25], ["F", "12i", 0.0174, 0.3879, 0.6562]], "relaxed_in": "r²SCAN+U (U = 1 eV on Pu)", "starting_structure": "a calculated one from the Alexandria database"}, "values": {"magnetic_order": "ferromagnetic", "kind_of_order_is_decided_in_this_method": false, "net_moment_μB_per_formula_unit": 4.0, "magnetisation_T": 0.23, "site_moments_μB": {"Pu": 3.5}, "with_spin_orbit": {"sizes_of_spin_moments_μB": {"Pu": 3.36}, "net_spin_moment_μB_per_formula_unit": 3.86}, "without_it_on_the_same_k_points": {"sizes_of_spin_moments_μB": {"Pu": 3.5}, "net_spin_moment_μB_per_formula_unit": 4.0}}, "ground_state": {"method": "r²SCAN+U", "program": "dft", "energy_above_hull_meV_per_atom": 59}, "notes_on_the_results": {"notes": ["The lowest orders that were compared lie within 1 meV per magnetic atom of each other, so in this method the crystal would order only below about 10 K, if at all, unless other pairs of spins couple more strongly.", "The magnetic order is undecided, since the lowest states are too close to rank with confidence. One of them has opposed spins and no net moment, and the values are for another.", "This is the lowest state found from ten collinear starts. With the full k-points, and relaxed only where that promised a gain, the best other state, in which the share of Pu–Pu pairs that are opposed is none at 6.00 Å and all at 7.14 Å, lies within 0.1 meV per Pu of it.", "An order of the f orbitals strains the crystal by up to 2.2% and shifts atoms by up to 0.08 Å, which is averaged out in the structure that is given.", "The electrons with a U may settle in several states, and this is the lowest that a search found in this cell. The orbitals with a U have less symmetry than the starting structure, and the atoms were free to follow. An order of f orbitals can distort a crystal far more here than it really does. A run that starts from free atoms' orbitals, with high parallel spins, ends instead in another insulating state. That lies 15 meV per atom above the lowest state that a search of the orbitals finds, with both on a starting guess that a learned potential had relaxed and DFT hadn't."]}}